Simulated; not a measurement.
{"formula": "BaAu2Ga3", "space_group": "C2/m", "property": "relaxed structure and formation energy", "method": {"name": "r²SCAN", "program": "our DFT code", "known_error": "On alloys and other crystals with few anions or none in our tests, it missed measured formation enthalpies by 0.05 eV per atom and volumes by 1.5% on average. Its competing phases and elements may have used any of our builds. Put on one zero, their energies agreed within 0.13 meV per atom in nine of ten, but about one magnetic run in fifty ended in another state."}, "notes": ["The values with spin–orbit coupling rest on a further run, with no atom moved. All the others leave it out. In our tests on six compounds, our DFT code and VASP differed by 0.01 eV per atom on average in the coupling's effect on the formation energy.", "The hull is built from a list of measured and predicted phases of these elements, in the same method. Most of those were relaxed by a learned potential and then loosely by DFT, which in a few left the potential's cell as it was.", "In our tests the cohesive energies of 22 transition metals missed by 0.4 eV per atom on average, and a compound carries its elements' errors in proportion.", "The states at the Fermi level are averaged over about 0.1 eV.", "A label such as Au1 counts that element's sites, in the structure's order.", "The formation energy is relative to bcc Ba, fcc Au and α-Ga.", "Our list of phases has no other structure of this formula, so none was compared."], "values": {"formation_energy_eV_per_atom": -0.495, "energy_above_hull_meV_per_atom": 61, "cohesive_energy_eV_per_atom": 3.4, "band_gap_eV": 0.0, "states_at_fermi_level_per_eV_per_atom": 0.43, "unenhanced_sommerfeld_coefficient_mJ_per_K2_per_mol_of_atoms": 1.01, "density_g_per_cm3": 9.02, "volume_Å3_per_atom": 22.71, "magnetic_order": "none", "formation_energy_with_spin_orbit_eV_per_atom": -0.513, "band_gap_with_spin_orbit_eV": 0.0, "states_at_fermi_level_with_spin_orbit_per_eV_per_atom": 0.42, "dimensions_of_bonding": 3, "is_polar": false, "nearest_neighbours_Å": {"Ga–Ga": 2.58, "Au–Ga": 2.6, "Ba–Ga": 3.37}, "neighbours": {"Ba": "8 Ga at 3.37 to 3.83 Å and 7 Au at 3.41 to 3.97 Å", "Au1": "7 Ga (6 at 2.63 to 2.70 and 1 at 3.03 Å) and 3 Ba (2 at 3.75 and 1 at 3.97 Å)", "Au2": "4 Ga (1 at 2.60, 2 at 2.61 and 1 at 2.65 Å), 1 Au at 2.92 Å and 4 Ba (2 at 3.41 and 2 at 3.53 Å)", "Ga1": "5 Ga (1 at 2.58, 2 at 3.04 and 2 at 3.39 Å), 4 Au (2 at 2.61, 1 at 2.70 and 1 at 3.03 Å) and 2 Ba at 3.49 and 3.63 Å", "Ga2": "4 Au (2 at 2.65 and 2 at 2.70 Å), 5 Ga (1 at 2.82, 2 at 3.11 and 2 at 3.39 Å) and 3 Ba (2 at 3.52 and 1 at 3.83 Å)", "Ga3": "3 Au (1 at 2.60 and 2 at 2.63 Å), 3 Ga (1 at 2.82 and 2 at 3.04 Å) and 3 Ba (1 at 3.37 and 2 at 3.55 Å)"}, "lowest_mixture_of_other_formulas": [{"formula": "BaAuGa3", "space_group": "Cmcm", "share_of_atoms": 0.417, "formation_energy_eV_per_atom": -0.594, "structure_is_by_analogy": true}, {"formula": "BaAu3Ga4", "space_group": "P4/mmm", "share_of_atoms": 0.333, "formation_energy_eV_per_atom": -0.485, "structure_is_from": "Alexandria"}, {"formula": "BaAu3Ga2", "space_group": "Cmcm", "share_of_atoms": 0.25, "formation_energy_eV_per_atom": -0.591, "structure_is_from": "Alexandria"}], "energy_above_that_mixture_meV_per_atom": 61}, "structure": {"cell": {"a": 16.164, "b": 4.479, "c": 8.13, "beta": 112.18}, "sites": [["Ba", "4i", 0.1476, 0, 0.0867], ["Au", "4i", 0.1712, 0, 0.6184], ["Au", "4i", 0.4851, 0, 0.8116], ["Ga", "4i", 0.0094, 0, 0.3491], ["Ga", "4i", 0.3221, 0, 0.5619], ["Ga", "4i", 0.3727, 0, 0.2655]], "relaxed_in": "r²SCAN", "before_relaxation": {"source": "a calculated one from the Alexandria database", "space_group": "C2/m", "cell": {"a": 16.467, "b": 4.493, "c": 8.276, "beta": 112.82}, "sites": [["Ba", "4i", 0.1477, 0, 0.0852], ["Au", "4i", 0.1769, 0, 0.629], ["Au", "4i", 0.4852, 0, 0.8152], ["Ga", "4i", 0.0146, 0, 0.3561], ["Ga", "4i", 0.3239, 0, 0.5627], ["Ga", "4i", 0.3745, 0, 0.2646]]}}, "notes_on_the_results": {"notes": ["DFT reaches this structure both by itself and after a learned potential has taken the relaxation's first steps. No distortion of lower symmetry was looked for, except any that an order of spins or orbitals brings, so the crystal may be unstable against one.", "No lower state came from starting with parallel spins."]}, "run_times": {"relaxation_and_ground_state": ["The learned potential PET-MAD, first guess at the structure, which DFT may not use (12 atoms): 12 s on 4 vCPUs (AMD EPYC).", "Our DFT code, r²SCAN single point, 3 runs (12 atoms): from 20 s (135 k-points, light settings) to 48 s (36 k-points, spin-polarised) on 4 vCPUs, summing to 1.9 min.", "Our DFT code, r²SCAN single point, 3 runs (12 atoms): from 7 s to 12 s (both of those: 135 k-points, spin-polarised, light settings) on 16 vCPUs (AMD EPYC), summing to 29 s.", "Our DFT code, r²SCAN relaxation, 3 runs (12 atoms, 5 steps): from 11 s (60 k-points) to 29 s (384 k-points) on 16 vCPUs (AMD EPYC), summing to 57 s.", "Our DFT code, r²SCAN single point with band energies (12 atoms, 200 k-points, bands at 239 k-points): 21 s on 16 vCPUs (AMD EPYC).", "Our DFT code, r²SCAN single point with density of states (12 atoms, 80 k-points, 640-point k-mesh for the density of states): 17 s on 16 vCPUs (AMD EPYC).", "Our DFT code, r²SCAN+SOC single point with density of states (12 atoms, 80 k-points, 640-point k-mesh for the density of states): 45 s on 16 vCPUs (AMD EPYC).", "Together these used 53 vCPU-minutes."]}}